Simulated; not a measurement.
{"material": "amorphous SiO₂/largely crystalline HfO₂ with an oxide layer of 75% Pr and 25% Sc", "family": "dipole layers between amorphous silica and largely crystalline hafnia", "design": {"dopant": "Pr", "codopant": "Sc", "share": 25}, "added_cations_1e14_per_cm2": {"Pr": 5.44, "Sc": 1.81}, "method": "Learned potentials made this structure. NEP89 quenched the two films, and PET-MAD relaxed them, and then, with every mass set to 25 u, melted the middle of the stack at 5000 K, held it at 3200 K for 4.5 ps, cooled it to 1400 K in 9 ps and then to 100 K, and relaxed it. r²SCAN in our DFT code at 500 eV (PAW, Γ point, dipole correction) then relaxed it for up to 12 steps, towards 0.12 eV/Å. Atoms tagged 0 stayed where the potentials put them, and those tagged 2 moved as one body. The undoped stacks' and crystalline oxides' values were calculated beforehand in our DFT code, with the same PAW files. A threshold shift is the vacuum step of a blank, which is the same stack with a layer of HfO₂, less this stack's. The learned potential is poor for open 4f shells, so it melted La in place of Pr, and only the DFT relaxation tells the two apart. There Pr is trivalent, with its 4f electrons held in the core, so their levels are left out of the gap.", "check_against_measurements": "This method missed its check: for six elements, differences between mean shifts were 0.32 V off, where 0.25 was allowed and predicting no change gives 0.44. That supports a large change's direction, and not its size. The other quantities are unchecked. No measured shift was compared for Pr. Measured with Sc alone, in other stacks: −0.05 V for a whole film of its oxide, with fixed charge taken out (Adachi et al., ECS Transactions 11(4), 157, 2007).", "limits": "There is no silicon channel, gate metal or fixed charge, and the layer was put at the interface by hand. The potentials have no explicit long-range electrostatics. PET-MAD's energies favour large dipoles more than r²SCAN's do, so it probably exaggerates differences between layers. The slab's free faces can set its gap. The melt's height is fixed by an assumed volume for each oxide, which the added thickness mostly repeats.", "note": "This is one small glass. Its step scatters from glass to glass by 0.6 to 1.2 V, depending on the layer, so only the mean of many is a prediction. A state's shares are as our DFT code divides it among the atoms, and another division would give other shares.", "caution": "Some of these results are doubtful; see the notes after them.", "zero_of_the_shifts": "The blank only adds HfO₂ to HfO₂, which should shift nothing, yet its vacuum step lies 0.26 ± 0.05 V from that of the stack with no layer, for an unknown cause. So the zero of these shifts is unsure by about that much, and those from the blank were mostly more negative than the measured ones.", "threshold_shift_of_all_cells_V": {"mean": -0.651, "standard_error": 0.072, "cells": 128, "mean_from_the_stack_with_no_layer": -0.387}, "r2SCAN": {"vacuum_step_hafnia_less_silica_eV": -1.33, "slab_gap_eV": 4.317, "highest_filled_state_shares": {"Si": 0.0, "O": 0.96, "Hf": 0.04, "Pr": 0.0, "Sc": 0.0}, "lowest_empty_state_shares": {"Si": 0.0, "O": 0.43, "Hf": 0.55, "Pr": 0.01, "Sc": 0.0}, "threshold_shift_V": -0.296, "largest_force_left_eV_per_angstrom": 0.08, "dopants": {"Pr": {"effective_coordination_number": 5.31, "oxygen_bond_angstrom": 2.413, "share_of_its_oxygens_on_Si": 0.46, "share_of_its_oxygens_on_Hf": 0.46}, "Sc": {"effective_coordination_number": 5.23, "oxygen_bond_angstrom": 2.088, "share_of_its_oxygens_on_Si": 0.45, "share_of_its_oxygens_on_Hf": 0.45}}, "Si_O_Si_bridges": 42, "oxygens_on_one_Si": 12, "O_O_bonds": 0}, "structure_from_the_learned_potentials": {"cell_angstrom": [10.5, 10.5, 29.0], "elements": "Si Si O O Si O O Si O Si Si Si O O O O Si Si O O O O Si O O O O O Si O Si O O O O O Si O Si O Si O O O O O O O O O Si O Si Si Si Si O Si O O O O O Si Si O O O O O O Si O O O O O O Hf O O O O O Hf O O Hf O Hf O O Hf O O O Hf Hf O Hf Hf O O Hf O O O O Hf Hf O Hf Hf Hf O O O O Hf O O O O O O O Hf O Hf Hf O O Hf O O O O Hf Hf Hf O Hf O O Pr O O Sc O O O Pr O Pr O O Sc Pr O O Pr Pr O O", "tags": "10011110111001011101001010100101101010011100011111101000111000010011101011221221211222222111112112122221121222212121111222111111212221212121112211111111111111111111", "positions_angstrom": [[6.426, 3.597, 13.45], [10.06, 7.42, 6.2], [2.42, 7.739, 7.339], [3.686, 8.111, 9.694], [0.058, 6.834, 15.478], [0.284, 3.316, 9.256], [6.194, 5.323, 9.998], [6.4, 3.985, 6.747], [6.861, 0.686, 10.835], [2.902, 1.581, 11.92], [9.293, 5.074, 13.548], [7.18, 6.887, 5.894], [9.618, 8.591, 7.252], [4.504, 1.49, 11.645], [2.889, 2.609, 8.263], [0.782, 9.506, 9.804], [9.523, 2.638, 10.093], [7.652, 4.88, 9.432], [6.654, 5.325, 5.804], [2.39, 3.064, 12.342], [2.307, 5.9, 5.543], [6.117, 7.909, 5.163], [4.963, 4.936, 10.925], [0.992, 3.598, 6.737], [4.048, 4.053, 9.952], [8.722, 7.001, 5.334], [9.5, 8.15, 11.078], [6.251, 1.048, 8.31], [8.091, 9.01, 7.617], [5.448, 4.287, 12.329], [3.432, 8.661, 8.189], [2.224, 1.014, 10.519], [2.55, 0.708, 13.268], [0.709, 1.144, 8.184], [8.332, 3.738, 10.342], [4.889, 4.062, 7.316], [8.653, 6.799, 11.225], [2.571, 5.163, 8.017], [4.986, 8.916, 5.788], [1.576, 7.406, 11.166], [1.642, 0.228, 9.201], [0.682, 9.529, 12.526], [0.806, 8.001, 5.296], [0.138, 6.085, 6.961], [6.625, 2.439, 6.166], [5.916, 10.09, 13.03], [7.87, 4.3, 13.537], [5.716, 3.625, 14.87], [0.022, 4.072, 13.906], [8.532, 6.21, 9.694], [3.191, 7.574, 11.129], [2.778, 10.134, 8.182], [0.494, 8.688, 11.177], [1.266, 2.675, 8.072], [3.678, 4.028, 8.383], [6.469, 0.862, 6.686], [3.984, 6.149, 11.469], [5.914, 0.889, 12.083], [9.574, 5.746, 12.104], [7.447, 4.266, 7.946], [7.717, 10.283, 6.63], [4.834, 8.659, 7.395], [3.55, 8.438, 5.102], [7.436, 0.604, 9.357], [1.484, 5.181, 6.791], [7.299, 7.582, 7.38], [9.937, 2.018, 11.502], [7.824, 9.545, 9.103], [8.742, 1.519, 9.179], [5.354, 0.035, 5.761], [3.599, 8.434, 12.426], [2.321, 7.546, 5.724], [5.996, 9.262, 17.449], [7.641, 7.651, 20.286], [3.632, 4.392, 23.847], [6.078, 7.886, 23.895], [0.39, 1.933, 16.175], [6.397, 6.134, 22.083], [7.514, 0.886, 22.363], [8.308, 6.408, 18.203], [3.676, 6.131, 21.887], [1.268, 10.089, 15.383], [2.328, 8.007, 20.186], [8.931, 9.634, 21.886], [7.515, 4.385, 22.369], [8.885, 7.887, 23.844], [3.631, 0.887, 23.838], [2.266, 7.883, 22.364], [6.072, 0.882, 23.888], [1.235, 8.101, 18.365], [10.282, 1.394, 19.952], [3.081, 9.32, 17.928], [9.454, 10.079, 19.738], [8.899, 0.482, 14.949], [8.879, 0.888, 23.839], [2.975, 6.772, 17.735], [4.384, 7.978, 16.749], [10.179, 6.134, 23.472], [10.155, 8.19, 19.776], [2.266, 4.386, 22.369], [4.931, 9.632, 23.466], [6.396, 2.636, 22.08], [1.151, 9.635, 22.085], [6.371, 6.326, 19.38], [7.84, 4.615, 20.16], [6.076, 4.381, 23.898], [10.078, 8.004, 16.577], [8.925, 2.64, 21.886], [4.928, 6.133, 23.474], [2.262, 0.886, 22.367], [3.676, 2.642, 21.888], [9.469, 6.303, 19.806], [7.517, 7.884, 22.368], [1.544, 2.483, 19.753], [1.147, 6.134, 22.077], [2.44, 0.75, 20.238], [4.799, 5.039, 19.142], [7.164, 8.423, 15.22], [0.948, 3.667, 16.848], [8.883, 4.392, 23.844], [3.679, 9.632, 21.882], [1.146, 2.635, 22.077], [4.832, 7.667, 19.713], [6.033, 6.736, 17.385], [2.262, 4.323, 20.299], [10.384, 3.579, 18.735], [3.86, 9.559, 19.836], [8.374, 9.909, 17.912], [10.178, 9.634, 23.474], [3.141, 6.072, 19.679], [0.828, 7.882, 23.894], [0.822, 0.886, 23.896], [4.928, 2.635, 23.473], [7.795, 0.847, 20.162], [0.826, 4.382, 23.895], [0.843, 6.183, 19.053], [3.635, 7.885, 23.837], [6.512, 0.642, 18.328], [10.177, 2.635, 23.471], [7.69, 8.062, 17.053], [0.487, 10.011, 18.271], [8.695, 2.773, 19.603], [6.402, 9.633, 22.075], [8.925, 6.136, 21.886], [4.677, 4.534, 16.631], [2.627, 3.788, 15.608], [6.65, 2.012, 13.071], [10.143, 10.455, 16.423], [3.984, 9.278, 15.273], [5.142, 0.481, 19.655], [0.553, 5.539, 16.306], [2.247, 4.922, 13.658], [1.278, 7.264, 14.485], [2.982, 0.81, 16.439], [5.284, 1.318, 16.83], [2.392, 2.724, 17.987], [2.204, 9.15, 13.864], [0.123, 1.484, 13.517], [9.232, 6.3, 14.653], [4.41, 6.486, 15.282], [6.68, 0.356, 15.076], [5.723, 7.699, 13.446], [7.599, 2.355, 18.058], [7.262, 7.038, 11.983]]}, "structure_after_r2SCAN": {"cell_angstrom": [10.5, 10.5, 29.0], "elements": "Si Si O O Si O O Si O Si Si Si O O O O Si Si O O O O Si O O O O O Si O Si O O O O O Si O Si O Si O O O O O O O O O Si O Si Si Si Si O Si O O O O O Si Si O O O O O O Si O O O O O O Hf O O O O O Hf O O Hf O Hf O O Hf O O O Hf Hf O Hf Hf O O Hf O O O O Hf Hf O Hf Hf Hf O O O O Hf O O O O O O O Hf O Hf Hf O O Hf O O O O Hf Hf Hf O Hf O O Pr O O Sc O O O Pr O Pr O O Sc Pr O O Pr Pr O O", "tags": "10011110111001011101001010100101101010011100011111101000111000010011101011221221211222222111112112122221121222212121111222111111212221212121112211111111111111111111", "positions_angstrom": [[6.488, 3.651, 13.396], [10.06, 7.42, 6.2], [2.42, 7.739, 7.339], [3.741, 8.077, 9.66], [0.091, 6.895, 15.305], [0.286, 3.355, 9.229], [6.209, 5.464, 9.884], [6.4, 3.985, 6.747], [6.991, 0.926, 10.804], [2.94, 1.589, 11.847], [9.369, 4.984, 13.536], [7.18, 6.887, 5.894], [9.618, 8.591, 7.252], [4.517, 1.428, 11.498], [2.889, 2.609, 8.263], [0.779, 9.449, 9.764], [9.5, 2.677, 10.022], [7.673, 4.923, 9.405], [6.654, 5.325, 5.804], [2.424, 3.086, 12.151], [2.307, 5.9, 5.543], [6.117, 7.909, 5.163], [5.048, 4.973, 10.852], [0.992, 3.598, 6.737], [4.1, 4.077, 9.928], [8.722, 7.001, 5.334], [9.579, 8.069, 11.186], [6.251, 1.048, 8.31], [8.091, 9.01, 7.617], [5.6, 4.265, 12.173], [3.432, 8.661, 8.189], [2.192, 0.96, 10.52], [2.622, 0.801, 13.271], [0.709, 1.144, 8.184], [8.291, 3.751, 10.319], [4.889, 4.062, 7.316], [8.809, 6.661, 11.259], [2.571, 5.163, 8.017], [4.986, 8.916, 5.788], [1.65, 7.384, 11.174], [1.62, 0.206, 9.188], [0.802, 9.585, 12.457], [0.806, 8.001, 5.296], [0.138, 6.085, 6.961], [6.625, 2.439, 6.166], [6.038, 10.054, 12.804], [8.034, 4.102, 13.408], [5.82, 3.993, 14.775], [0.097, 4.021, 14.049], [8.655, 6.178, 9.692], [3.261, 7.578, 11.099], [2.778, 10.134, 8.182], [0.552, 8.665, 11.169], [1.266, 2.675, 8.072], [3.678, 4.028, 8.383], [6.469, 0.862, 6.686], [4.037, 6.144, 11.463], [5.948, 0.93, 11.994], [9.808, 5.601, 12.087], [7.447, 4.266, 7.946], [7.717, 10.283, 6.63], [4.834, 8.659, 7.395], [3.55, 8.438, 5.102], [7.486, 0.666, 9.314], [1.484, 5.181, 6.791], [7.299, 7.582, 7.38], [9.902, 2.022, 11.402], [7.847, 9.584, 9.105], [8.764, 1.59, 9.031], [5.354, 0.035, 5.761], [3.702, 8.478, 12.336], [2.321, 7.546, 5.724], [6.189, 9.448, 17.158], [7.744, 7.824, 20.0], [3.763, 4.584, 23.567], [6.208, 8.078, 23.614], [0.638, 1.876, 15.801], [6.528, 6.326, 21.802], [7.645, 1.078, 22.082], [8.424, 6.523, 17.944], [3.807, 6.323, 21.606], [1.457, 9.924, 15.366], [2.446, 8.223, 19.913], [9.062, 9.826, 21.606], [7.645, 4.578, 22.088], [9.016, 8.079, 23.563], [3.762, 1.079, 23.558], [2.396, 8.076, 22.084], [6.203, 1.074, 23.607], [1.364, 8.277, 18.107], [10.434, 1.578, 19.696], [3.226, 9.543, 17.647], [9.588, 10.26, 19.488], [9.015, 0.452, 14.744], [9.01, 1.08, 23.559], [3.092, 6.96, 17.476], [4.533, 8.213, 16.562], [10.31, 6.326, 23.191], [10.246, 8.359, 19.488], [2.396, 4.578, 22.088], [5.061, 9.824, 23.186], [6.527, 2.828, 21.8], [1.282, 9.827, 21.804], [6.451, 6.501, 19.118], [7.988, 4.77, 19.9], [6.207, 4.573, 23.618], [10.101, 8.118, 16.332], [9.055, 2.832, 21.606], [5.059, 6.325, 23.194], [2.393, 1.078, 22.087], [3.806, 2.834, 21.608], [9.583, 6.478, 19.54], [7.648, 8.076, 22.088], [1.682, 2.679, 19.382], [1.277, 6.326, 21.797], [2.591, 0.958, 19.94], [4.876, 5.219, 18.88], [7.272, 8.427, 14.992], [0.986, 3.74, 16.395], [9.014, 4.584, 23.564], [3.809, 9.824, 21.602], [1.276, 2.827, 21.797], [4.935, 7.87, 19.406], [6.138, 6.908, 17.142], [2.376, 4.484, 20.012], [10.524, 3.677, 18.343], [3.953, 9.821, 19.555], [8.526, 10.06, 17.669], [10.309, 9.826, 23.193], [3.226, 6.264, 19.422], [0.958, 8.074, 23.614], [0.952, 1.078, 23.616], [5.058, 2.827, 23.193], [7.937, 1.042, 19.898], [0.957, 4.574, 23.614], [0.98, 6.37, 18.844], [3.766, 8.077, 23.556], [6.655, 0.825, 18.049], [10.307, 2.827, 23.191], [7.856, 8.169, 16.824], [0.634, 10.178, 18.073], [8.85, 2.939, 19.311], [6.532, 9.825, 21.794], [9.056, 6.328, 21.606], [4.573, 4.828, 16.419], [2.685, 3.991, 15.245], [6.484, 2.02, 13.137], [10.276, 10.509, 16.23], [4.216, 9.481, 15.031], [5.319, 0.656, 19.408], [0.649, 5.696, 16.215], [2.164, 5.033, 13.281], [1.26, 7.281, 14.237], [3.11, 1.007, 16.002], [5.433, 1.442, 16.544], [2.496, 2.903, 17.587], [2.322, 9.129, 13.799], [0.167, 1.384, 13.358], [9.252, 6.259, 14.566], [4.459, 6.754, 15.055], [6.75, 0.276, 14.896], [5.81, 7.725, 13.312], [7.803, 2.488, 17.757], [7.425, 6.761, 12.04]]}, "notes_on_the_results": {"known_limit": "Where our DFT code holds a lanthanide's 4f shell in the core, it uses pslibrary's PAW files with an added f projector. That projector was set by agreement with VASP, so a repeat in VASP isn't wholly independent. "}, "run_times": ["melt and quench of 2 cells with the learned potential PET-MAD, 64 runs (164 atoms): 2,229 to 6,141 s each on 4 vCPUs (AMD EPYC, Intel Xeon).", "r²SCAN relaxation in our DFT code, 128 runs (164 atoms): 141 to 1,591 s each on 16 vCPUs (AMD EPYC, Intel Xeon).", "HSE06 single point in our DFT code, 4 runs (164 atoms): 401 to 1,098 s each on 16 vCPUs (AMD EPYC, Intel Xeon)."]}